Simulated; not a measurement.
{"material": "rutile TiO₂ with 2 Al for Ti and 1 O vacancy in 8 formula units, in the lowest arrangement found, as a (001) film at −1% biaxial strain", "wanted": "its permittivity, soft modes and gap, as a capacitor's dielectric", "series": ["rutile TiO₂ with 2 Al for Ti and 1 O vacancy in 8 formula units, in the lowest arrangement found, as a (hkl) film at −1% biaxial strain: the film's plane changes", "rutile TiO₂ with n times 2 Al for Ti and 1 O vacancy, in the lowest arrangement found, as a (001) film at −1% biaxial strain: the share changes", "rutile TiO₂ with 2 Al for Ti and 1 O vacancy in 8 formula units, in the lowest arrangement found, as a (001) film under biaxial strain: the strain changes"], "method": "Plane-wave PAW DFT in VASP 6.6.1 (a patched build, r10), at 0 K and without spin, in a neutral periodic cell, Ti₆Al₂O₁₅. It has a cutoff of 600 eV, mostly the GW potentials, a correction for Pulay stress, and 16 k-points, moved a quarter of a step off Γ. The learned potential PET-MAD relaxed all 16 distinct arrangements of the added and missing atoms, and the film keeps the stress-free cell's. It then searched for distortions from 33 shaken starts, and PBEsol relaxed its lowest 2 minima and went on from the lowest. The arrangements had two searches, of which the second and longer favoured symmetric ones, and replaced the first only if PBEsol put it 3 meV per formula unit lower. As the cell repeats, its added Al atoms form endless sheets of sites under 4.7 Å apart. Each functional relaxed the atoms and the lattice itself, and went on downhill wherever a vibration at Γ was unstable, alone or with a strain, whose stiffness was taken from the learned potential. So only distortions with this cell's period were tried. The film is a bulk cell with no surfaces, which can stretch and shear out of its plane. Its strain is counted from the stress-free cell's lattice in the same functional, with the shear that its dopants' order gives it, and is positive in tension. Force constants are by central differences: along all 66 directions in PBEsol, and along the soft and polar ones (8 in r²SCAN+rVV10 and 10 in the LDA) in the others, with PBEsol's between the rest. Optical permittivities and Born charges are by perturbation theory, which VASP doesn't have for meta-GGAs. So each permittivity that is labelled r²SCAN+rVV10 has that functional's structure and forces, but PBEsol's optical part and Born charges on that structure. For fields of 1 MV/cm, the atoms are relaxed at fixed strain under the field's forces on their zero-field Born charges, with the symmetry that the field leaves. Gaps are on a finer mesh through Γ. A hybrid's is for the r²SCAN+rVV10 structure, as PBEsol's gap there plus the hybrid's change from it on a coarse mesh. The dielectric-dependent hybrid is PBE0 with its share of exact exchange set to 1 over PBEsol's mean optical permittivity there.", "definitions": "Permittivities are relative and at fixed strain, for one domain with classical ions at 0 K, and have no part from moving walls, hopping defects or carriers. a, b and c are the conventional axes of the ideal rutile structure, as this cell deforms them. Where it shears them, values along a, b and c are along the three perpendicular directions that lie nearest to them. A mean is a third of the trace. A numerical range is for every force constant being 0.1 eV/Å² stiffer or softer, and a permittivity is given as over a value where a direction that carries a dipole is too flat to resolve. The permittivity between two fields is the change in electric displacement over the change in field, each applied to the relaxed cell. An axis's soft mode is the lowest transverse vibration that gives at least a tenth of the ions' permittivity along it, or else the one that gives most. Where several give about a tenth, a slight change in the forces can change which that is. Even with no strain, a film's plane can split equal vibrations, and so their share. A negative frequency is an imaginary one. A polar distortion is one that allows a polarisation which the ions on their ideal sites wouldn't, and may be only a dopant's off-centring. Shifts are from the nearest ideal sites, less the anions' mean shift. Their polarisation has no part from the electrons, and includes that of the atoms that move around a dopant or vacancy, which isn't ferroelectricity. Space groups hold within 0.012 Å, and coordinations are Hoppe's effective ones. A cell's framework is the bonds of the cations on Ti's sites, up to 1.3 times each one's mean length. The cell counts as its phase while it keeps most of the ideal framework's bonds, gains few others, and keeps roughly its shape, so it may be tilted, distorted, or rebuilt around a dopant.", "known_errors": ["Against measurements, where the first method is judged by marks that were set beforehand. In these checks alone, a cell with any polar distortion counts as having a 1/ε of 0, since none of the measured crystals is ferroelectric.", "1/ε of rutile, anatase, SnO₂ and GeO₂ at room temperature, in r²SCAN+rVV10, PBEsol and the LDA: 7 values are off by a mean 27%, 31% and 21%, or with signs −23%, −31% and −19% (mark 20%). That misses.", "1/ε of rutile, titanates and BaZrO₃ under 50 K, in r²SCAN+rVV10, PBEsol and the LDA: 6 values are off by a mean 32%, 49% and 31%, or with signs −27%, −49% and −2.7% (mark 20%). That misses.", "1/ε between undoped oxides or their axes, in r²SCAN+rVV10, PBEsol and the LDA: 20 changes are off by 23%, 24% and 26% of their mean size (mark 50%); the sign is right in 20, 20 and 20 of 20 (mark 80%). That passes. Scored again afterwards, with each polar cell's own permittivity: 20 changes are off by 24%, 26% and 26% of their mean size; the sign is right in 20, 19 and 20 of 20.", "1/ε with doping or alloying, in rutile, perovskites and MgO, where Al in rutile has only a sign, in r²SCAN+rVV10, PBEsol and the LDA: 7 changes are off by 132%, 122% and 136% of their mean size (mark 50%); the sign is right in 8, 5 and 7 of 10 (mark 80%). That misses. Scored again afterwards, with each polar cell's own permittivity: 7 changes are off by 62%, 72% and 63% of their mean size; the sign is right in 8, 6 and 7 of 10.", "Anatase's soft mode under strain, with no measurement on strained rutile, in r²SCAN+rVV10, PBEsol and the LDA: 3 changes are off by 113%, 121% and 62% of their mean size (mark 50%); the sign is right in 3, 3 and 3 of 3 (mark 100%). That misses.", "SrTiO₃'s permittivity between ±1 MV/cm at room temperature, from a fit that is probably extrapolated, and which of two directions in rutile a field lowers more, in r²SCAN+rVV10, PBEsol and the LDA: 1 value is off by 39%, 54% and 17%, or with signs 39%, 54% and 17% (mark 30%); the sign is right in 1, 1 and 1 of 1 (mark 100%). That misses.", "Undoped oxides' soft modes at room temperature, in r²SCAN+rVV10, PBEsol and the LDA: 11 values are off by a mean 17%, 27% and 15%, or with signs −14%, −27% and −9% (mark 15%). That misses.", "Lattice constants from rutile to RuO₂, IrO₂ and SnO₂, in r²SCAN+rVV10, PBEsol and the LDA: 6 changes are off by 10%, 17% and 16% of their mean size (mark 20%); the sign is right in 6, 6 and 6 of 6 (mark 100%). That passes.", "Undoped oxides' lattice constants at room temperature, in r²SCAN+rVV10, PBEsol and the LDA: 12 values are off by a mean 0.2%, 0.3% and 1.2%, or with signs −0.2%, −0.3% and −1.2% (mark 0.5%). That passes.", "Undoped oxides' optical permittivity, which for the first method is PBEsol's on its structure, in r²SCAN+rVV10, PBEsol and the LDA: 7 values are off by a mean 15%, 16% and 15%, or with signs 15%, 16% and 15% (mark 10%). That misses.", "Undoped oxides' gaps, mostly optical ones, in HSE06, the dielectric-dependent hybrid, r²SCAN+rVV10, PBEsol and the LDA: 18 values are off by a mean 8%, 6%, 29%, 42% and 40%, or with signs −2.6%, 3.0%, −29%, −42% and −40% (mark 10%); 11 changes are off by 38%, 20%, 38%, 48% and 43% of their mean size (mark 50%); the sign is right in 10, 11, 10, 9 and 10 of 11 (mark 80%). That passes.", "Undoped rutile TiO₂ is much too soft here. Its permittivity in r²SCAN+rVV10 is about 270 along a and 440 along c, against a measured 90 and 167 at room temperature, and 115 and 251 at 4 K (Samara and Peercy). So it probably turns polar too readily with strain or dopants. In PBEsol even the stress-free crystal distorts, by its vibration at (½, ½, ¼), which the real one doesn't.", "A ferroelectric cell's permittivity is that of one frozen domain. So a dopant or strain that makes it more polar can lower it here, and yet raise it at room temperature, by bringing the Curie point nearer. No such permittivity has a check against measurements.", "A finer k-mesh moved a soft mode's force constant by up to 0.1 eV/Å² in rutile, anatase and SrTiO₃, which is about 3% of a permittivity of 100, and 30% of one of 1,000. Equivalent axes can differ by as much. Four cases were repeated whole on finer meshes, which moved their gaps by under 1%.", "In the first 63 repeats in Quantum ESPRESSO, with other potentials, PBEsol's 1/ε differed by a median 3%. Soft crystals differed more: KTaO₃'s permittivity was about 330 here and 2,500 there, and BaO's 109 and 75.", "A doped cell is one arrangement, and not an average over them. So the arrangement, and the cell's shape, can decide the sign of a change, and of a trend with the share.", "The learned potential slightly favours polar forms. Of the first 135 cells that were searched again from another seed, two ended lower, by 1 and 4 meV per formula unit. "], "static_permittivity_normal_to_the_film": {"r²SCAN+rVV10": 64.6, "PBEsol": 74.3, "LDA": 64.5}, "static_permittivity_along_a_b_c": {"r²SCAN+rVV10": [30.9, 30.9, 64.7], "PBEsol": [30.3, 30.3, 74.4], "LDA": [33.1, 33.1, 64.5]}, "mean_static_permittivity": {"r²SCAN+rVV10": 42.1, "PBEsol": 45.0, "LDA": 43.6}, "principal_static_permittivities": {"r²SCAN+rVV10": [27.3, 33.9, 65.2], "PBEsol": [28.7, 31.2, 75.0], "LDA": [27.5, 38.4, 64.9]}, "optical_permittivity_along_a_b_c": {"PBEsol on the r²SCAN+rVV10 structure": [5.66, 5.66, 6.53], "PBEsol": [5.59, 5.59, 6.48], "LDA": [5.71, 5.71, 6.56]}, "normal to the film": {"static_permittivity's_numerical_range": {"r²SCAN+rVV10": [63.2, 66.2], "PBEsol": [72.3, 76.5], "LDA": [63.1, 66.0]}, "permittivity_between_fields_of_±1_MV_per_cm": {"r²SCAN+rVV10": 63.8, "PBEsol": 72.9, "LDA": 63.8}, "polarisation_gained_in_each_field_uC_per_cm2": {"r²SCAN+rVV10": [5.34, 5.78], "PBEsol": [5.98, 6.75], "LDA": [5.37, 5.75]}, "energy_stored_in_each_field_J_per_cm3": {"r²SCAN+rVV10": [2.59, 2.9], "PBEsol": [2.87, 3.38], "LDA": [2.63, 2.88]}}, "soft_mode_along_a_b_c_per_cm": {"r²SCAN+rVV10": [278, 278, 126], "PBEsol": [266, 266, 126], "LDA": [119, 119, 153]}, "its_share_of_the_ions'_permittivity": {"r²SCAN+rVV10": [0.14, 0.14, 0.14], "PBEsol": [0.14, 0.14, 0.28], "LDA": [0.11, 0.11, 0.54]}, "the_cell's_lowest_and_highest_optical_vibration_per_cm": {"PBEsol": [91, 856]}, "gap_eV": {"r²SCAN+rVV10": 2.59, "PBEsol": 2.18, "LDA": 2.16, "HSE06": 3.83, "dielectric-dependent hybrid": 3.79}, "dielectric-dependent_hybrid's_share_of_exact_exchange": 0.168, "space_group": {"r²SCAN+rVV10": "Cm, whose arrangement is itself polar", "PBEsol": "Cm, whose arrangement is itself polar", "LDA": "Cm, whose arrangement is itself polar"}, "a_b_c_A": {"r²SCAN+rVV10": [4.489, 4.489, 2.974], "PBEsol": [4.503, 4.503, 2.968], "LDA": [4.459, 4.459, 2.948]}, "angles_deg": {"r²SCAN+rVV10": [89.6, 89.6, 88.3], "PBEsol": [89.6, 89.6, 88.1], "LDA": [89.7, 89.7, 88.3]}, "volume_per_formula_unit_A3": {"r²SCAN+rVV10": 29.95, "PBEsol": 30.08, "LDA": 29.3}, "mean_polar_shift_of_Ti_along_a_b_c_A": {"r²SCAN+rVV10": [-0.033, -0.033, 0.044], "PBEsol": [-0.038, -0.038, 0.047], "LDA": [-0.029, -0.029, 0.042]}, "polarisation_of_the_ions'_shifts_by_formal_charges_uC_per_cm2": {"r²SCAN+rVV10": 11.5, "PBEsol": 12.8, "LDA": 10.7}, "as_a_film": {"normal_along_a_b_c": [0.0, 0.0, 1.0], "mean_stress_in_the_plane_GPa": {"r²SCAN+rVV10": -3.3, "PBEsol": -3.0, "LDA": -3.4}, "energy_over_the_stress-free_cell_meV_per_formula_unit": {"r²SCAN+rVV10": 6.0, "PBEsol": 5.7, "LDA": 6.1}}, "what_explains_them_in_r²SCAN+rVV10": {"by_element": {"Al": {"mean_bond_A": 1.867, "shortest_bond_A": 1.781, "coordination": 5.5, "largest_shift_A": 0.28, "mean_PBEsol_born_charge_along_a_b_c_e": [3.45, 3.45, 3.49]}, "Ti": {"mean_bond_A": 1.923, "shortest_bond_A": 1.754, "coordination": 5.4, "largest_shift_A": 0.43, "mean_PBEsol_born_charge_along_a_b_c_e": [5.29, 5.29, 6.38]}, "O": {"largest_shift_A": 0.28, "mean_PBEsol_born_charge_along_a_b_c_e": [-2.58, -2.58, -3.02]}}, "framework's_bonds": {"ideal": 45, "lost": 0, "new": 0}, "cations_on_the_sites_beside_each_anion_vacancy": ["Al Ti Ti"], "valence_edge": {"over_the_mean_potential_at_the_oxygen_cores_eV": 122.7, "elements'_shares": {"O": 0.98}}, "conduction_edge": {"over_the_mean_potential_at_the_oxygen_cores_eV": 125.29, "elements'_shares": {"Ti": 0.89, "O": 0.09}}}, "changes": {"from": "rutile TiO₂ with 2 Al for Ti and 1 O vacancy in 8 formula units, in the lowest arrangement found, as a (001) film at 0% biaxial strain", "1000 over the static permittivity normal to the film": {"r²SCAN+rVV10": 0.6, "PBEsol": 0.6, "LDA": 0.6, "methods_agree_on_the_sign": "yes"}, "1000 over the mean static permittivity": {"r²SCAN+rVV10": -0.1, "PBEsol": 0.1, "LDA": -0.2, "methods_agree_on_the_sign": "too close to tell"}, "the permittivity between fields of ±1 MV/cm normal to the film": {"r²SCAN+rVV10": -2.3, "PBEsol": -2.9, "LDA": -2.3, "methods_agree_on_the_sign": "yes"}, "the gap, in eV": {"r²SCAN+rVV10": 0.02, "PBEsol": 0.01, "LDA": 0.02, "HSE06": 0.03, "dielectric-dependent hybrid": 0.01, "methods_agree_on_the_sign": "too close to tell"}}, "r²SCAN+rVV10_structure": {"cell_A": [[4.556, 4.556, 0.034], [4.421, -4.421, 0.0], [-4.507, -0.086, -5.965]], "fractional_positions": {"Al": "0.3681 0.8674 0.7348; 0.8753 0.3956 0.7913", "Ti": "0.1055 0.6315 0.2630; 0.3221 0.2530 0.5060; 0.5832 0.1013 0.2026; 0.9829 0.9970 0.9941; 0.7396 0.7523 0.5045; 0.4718 0.4953 0.9907", "O": "0.3679 0.1727 0.7385; 0.3679 0.5658 0.7385; 0.0554 0.7529 0.5057; 0.4499 0.7523 0.5047; 0.1330 0.3208 0.2607; 0.1330 0.9399 0.2607; 0.1922 0.5003 0.0007; 0.8820 0.0823 0.7552; 0.8820 0.6729 0.7552; 0.6066 0.2558 0.5116; 0.6299 0.4252 0.2532; 0.2921 0.9893 0.9786; 0.6842 0.9925 0.9849; 0.6299 0.8280 0.2532; 0.8004 0.5059 0.0117"}}, "run_times": ["a search with the learned potential PET-MAD, 2 runs (23 atoms): 78 to 105 s each on 16 vCPUs (AMD EPYC, Intel Xeon).", "a search with the learned potential PET-MAD (23 atoms): 110 s on 32 vCPUs (Intel Xeon).", "PBEsol relaxation in VASP, 10 runs (23 atoms): 138 to 295 s each on 16 vCPUs (AMD EPYC, Intel Xeon).", "PBEsol forces on displaced atoms in VASP, 12 runs (23 atoms): 503 to 1,400 s each on 16 vCPUs (AMD EPYC, Intel Xeon).", "r²SCAN+rVV10 relaxation in VASP, 2 runs (23 atoms): 945 to 969 s each on 16 vCPUs (AMD EPYC).", "PBEsol permittivity and Born charges by perturbation theory in VASP, 3 runs (23 atoms): 774 to 1,410 s each on 16 vCPUs (AMD EPYC).", "r²SCAN+rVV10 forces on displaced atoms in VASP, 9 runs (23 atoms): 610 to 821 s each on 16 vCPUs (AMD EPYC, Intel Xeon).", "r²SCAN+rVV10 relaxation under constant forces in VASP, 2 runs (23 atoms): 927 to 1,019 s each on 16 vCPUs (AMD EPYC).", "r²SCAN+rVV10 levels on a fine mesh in VASP (23 atoms): 370 s on 16 vCPUs (AMD EPYC).", "PBEsol relaxation under constant forces in VASP, 2 runs (23 atoms): 186 to 212 s each on 16 vCPUs (AMD EPYC).", "PBEsol levels on a fine mesh in VASP, 3 runs (23 atoms): 229 to 267 s each on 16 vCPUs (AMD EPYC).", "LDA relaxation in VASP, 2 runs (23 atoms): 231 to 259 s each on 16 vCPUs (AMD EPYC, Intel Xeon).", "LDA forces on displaced atoms in VASP, 4 runs (23 atoms): 158 to 824 s each on 16 vCPUs (AMD EPYC).", "LDA permittivity and Born charges by perturbation theory in VASP (23 atoms): 823 s on 16 vCPUs (AMD EPYC).", "LDA relaxation under constant forces in VASP, 2 runs (23 atoms): 215 to 272 s each on 16 vCPUs (AMD EPYC, Intel Xeon).", "LDA levels on a fine mesh in VASP (23 atoms): 117 s on 16 vCPUs (Intel Xeon).", "HSE06 single point in VASP, 2 runs (23 atoms): 372 to 455 s each on 32 vCPUs (AMD EPYC, Intel Xeon).", "dielectric-dependent hybrid single point in VASP (23 atoms): 604 s on 32 vCPUs (AMD EPYC)."]}